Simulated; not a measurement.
{"formula": "YCo3Zn2", "space_group": "P6/mmm", "property": "magnetocrystalline anisotropy and orbital moments", "method": {"name": "r²SCAN with spin–orbit coupling, in the projected form, by second variation, summed by tetrahedra, without the spins' canting", "program": "dft", "known_error": "On 20 ferromagnetic metals in our tests, given their measured structures and orders, it had the measured easy direction for 16 and the anisotropy constant within a factor of two for 10, but another order can reverse its sign. r²SCAN has no unique form for spins that can tilt. On 60 random magnets with small cells, in the DFT code but with smearing, older PAW data and coarser k-meshes, the spin–orbit part in its multicollinear form, which we trust less, differed from the projected form's by a median of 21%, and had the other sign for 6."}, "notes": ["The anisotropy field is 2K/M, the magnetic hardness is √(K/μ₀M²), and the bound on the energy product is for a coercivity as large as that field.", "The anisotropy is for 0 K, and includes the dipolar energy. We haven't tested the orbital moments against measurements.", "The remaining notes are on the crystal's structure and ground state.", "r²SCAN puts the magnetic metals Cr, Fe and Co too low in energy beside many of their compounds, so one that has been made can seem unstable, most of all where that element is among its competing phases.", "r²SCAN can give a metal moments that are too large, or that the real one lacks, and can choose the wrong order."], "structure": {"cell": {"a": 5.001, "c": 4.074}, "sites": [["Y", "1a", 0, 0, 0], ["Co", "3g", 0.5, 0, 0.5], ["Zn", "2c", "1/3", "2/3", 0]], "relaxed_in": "r²SCAN", "starting_structure": "a guess, made by putting other elements into a known structure and scaling its cell"}, "values": {"anisotropy_constant_MJ_per_m3": 0.33, "anisotropy_energy_meV_per_magnetic_atom": 0.06, "easy_axis": "c", "direction_is_clear_of_the_k_point_error": true, "anisotropy_field_T": 1.5, "magnetic_hardness_parameter": 1.17, "bound_on_the_energy_product_kJ_per_m3": 59, "spin_magnetisation_T": 0.55, "orbital_moments_μB": {"spins along c": {"Y": -0.008, "Co": 0.087, "Zn": 0.001}, "spins along a": {"Y": -0.015, "Co": 0.077, "Zn": -0.002}}}, "ground_state": {"method": "r²SCAN", "program": "dft", "energy_above_hull_meV_per_atom": 56, "magnetic_order": "ferromagnetic"}, "notes_on_the_results": {"notes": ["Spin–orbit coupling is added to the collinear state by second variation. In r²SCAN the spin moments within atomic spheres are Y −0.16, Co 1.68, Zn −0.03 μB.", "The easy axis is c. Spins at right angles to it, along a, cost 0.060 meV per magnetic atom more, so K = 0.326 MJ/m³, to within about 0.035 from the k-points and how they are summed.", "In meV per magnetic atom, the energy along a less that along c is made of +0.067 from spin–orbit coupling in second variation with smearing, +0.013 from removing the smearing and −0.020 from the dipolar fields between the atoms (without a sample's shape). Half the change in each element's spin–orbit energy is Y −0.005, Co +0.113, Zn −0.046. That splits what two elements cause together equally between them, and would add up to the first part if second order were exact.", "Orbital moments are means over a site's atoms, projected on orthogonalised (Löwdin) atomic orbitals, in second variation, and positive where parallel to the atom's spin.", "The dipolar part is summed over the spin density of the run without spin–orbit coupling. It leaves out each atom's field on itself, taking an atom to be all the points that lie nearest to it. With touching spheres as the atoms, it would be −0.018 meV per magnetic atom, in place of −0.020.", "In its projected form, r²SCAN sees the spin density only along the direction that is being tested, so a tilt of the spins away from that direction has no exchange field. Symmetry lets the spins cant when they lie along some of these directions. The projected form leaves out the energy of that canting, which can exceed the whole anisotropy, and reverse its sign.", "The finest k-mesh has 4,608 points. The directions' energies are summed on it by tetrahedra, which have no smearing but converge more slowly with the k-mesh. The density, the spin and orbital moments and the elements' shares have a Gaussian smearing of 0.1 eV. The PAW data and the cutoff, of 561 eV, are the defaults of the DFT code."]}, "run_times": {"this_property": ["r²SCAN single point (6 atoms, 576 k-points, spin-polarised): 14 s on 4 vCPUs (Intel Xeon).", "NumPy and SciPy, dipolar sum over the spin density: 4 s on 4 vCPUs (Intel Xeon).", "r²SCAN single point with force-theorem magnetic anisotropy, continued from the converged state (6 atoms, 576 k-points, 4,608-point k-mesh for the non-self-consistent bands, spin-polarised): 1.7 min on 4 vCPUs (Intel Xeon).", "Together these used 8.0 vCPU-minutes."]}}